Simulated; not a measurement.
{"formula": "Ba4Zr3O10", "space_group": "I4/mmm", "property": "point defect", "of": {"defect": "interstitial Zr"}, "method": {"name": "r²SCAN supercell at one k-point, searched from several starting structures in PBEsol, relaxed in VASP, given its energies by single points in our DFT code, corrected for its size, and set against HSE06's band edges", "program": "VASP 6.6.1 for the supercells' structures, with our DFT code for their energies, our DFT code for the band edges and the permittivity, and pydefect 0.10.1 for the correction", "known_error": "This sort of defect wasn't checked systematically, but donors' levels deeper than 0.1 eV were 0.4 eV from measured ones on average, and anion vacancies' 0.6 eV; formation energies were 0.5 eV off for Schottky and Frenkel pairs, nearly all in halides, and a like calculation of neutral oxygen vacancies was 0.8 eV off. All those tests but the oxygen vacancies' had VASP's energies for the supercells, and not our DFT code's. The cells weren't relaxed again in our DFT code, which would usually change the energies only slightly. A capture's relaxation and emission peak are more sensitive to that."}, "notes": ["Charges from +4 to −2 were calculated, in a supercell of 85 atoms whose images lie 9.4 Å apart. There, at one mean-value k-point, away from Γ, VASP relaxed 23 defect structures with PBEsol, and then, with r²SCAN, the best at each charge that the defect held. A relaxation stops, often at its first step in the second functional, once it is predicted to gain under 4 meV more in the first or 8 meV in the second, and that gain is counted. One that runs out of steps may have up to 50 meV left. The size correction (after Kumagai and Oba) uses a static permittivity of 28 to 47 by axis.", "Where Zr has a partly filled d or f shell, its levels are less sure, since r²SCAN misplaces such a shell.", "The remaining notes are on the crystal's structure and ground state.", "The gap in r²SCAN is typically 20 to 30% too narrow, by our tests."], "caution": "Some of these results are doubtful; see the notes after them.", "values": {"host_band_gap_eV": 4.69, "stable_charges": null, "transition_levels": [{"charges": "+4/+3", "above_valence_band_eV": 4.16, "below_conduction_band_eV": 0.53, "kind": "electron localised at the defect"}, {"charges": "+3/+2", "above_valence_band_eV": null, "below_conduction_band_eV": null}], "formation_energy_with_fermi_level_at_valence_band_top_eV": {"+4": -10.46, "+3": -6.31, "+2": null}, "formation_energy_with_fermi_level_in_mid_gap_eV": -1.09, "growth_for_these_energies": {"favours_the_defect": "most", "chemical_potentials_from_elements_at_0_K_eV": {"Zr": -0.82}, "in_equilibrium_with": ["elemental Ba", "solid BaZrO₃ from the Materials Project"]}, "opposite_growth": {"chemical_potentials_from_elements_at_0_K_eV": {"Zr": -10.08}, "in_equilibrium_with": ["O₂ gas at 1000 K and 1 bar", "solid Ba₃Zr₂O₇ from the Materials Project"], "adds_to_formation_energy_eV": 9.26}, "unpaired_electrons": {"+4": 0, "+3": 1}, "capture_of_a_carrier": {"charge_before": 3, "captures": "hole", "zero_phonon_line_eV": 4.15, "relaxation_energy_eV": 1.24, "mean_phonon_energy_meV": 58, "huang_rhys_factor": 21.5, "classical_barrier_to_nonradiative_capture_eV": 1.71, "emission_peak_if_radiative_eV": 2.91, "emission_width_at_300_K_eV": 0.7}}, "structure": {"cell": {"a": 4.204, "c": 30.258}, "sites": [["Ba", "4e", 0, 0, 0.2963], ["Ba", "4e", 0, 0, 0.4311], ["Zr", "2a", 0, 0, 0], ["Zr", "4e", 0, 0, 0.1399], ["O", "4c", 0, 0.5, 0], ["O", "4e", 0, 0, 0.0695], ["O", "4e", 0, 0, 0.2089], ["O", "8g", 0, 0.5, 0.139]], "relaxed_in": "r²SCAN", "starting_structure": "a calculated one from the Alexandria database"}, "ground_state": {"method": "r²SCAN", "program": "our DFT code", "energy_above_hull_meV_per_atom": 0, "magnetic_order": "none"}, "notes_on_the_results": {"notes": ["Aligned by the mean electrostatic potential, HSE06's valence-band top lies 0.72 eV below r²SCAN's, and its conduction-band bottom 0.28 eV above r²SCAN's, whose gap is 3.69 eV with the supercell's settings. Unless it is said below, a deep level stays put while those edges move, so its depth changes by that edge's shift.", "The formation energies and levels are from single points in our DFT code with r²SCAN, at the same k-point, on the structures that VASP relaxed: the perfect cell's and the defect's at charges of +4, +3, +2, +1, 0, −1 and −2, and also as the trapped electron distorts it. The elements' energies are our DFT code's too, as the chemical potentials are. The structures, the spins, the orbitals that decide which states count and the relaxation that follows a capture are VASP's. So are r²SCAN's own gap and band edges above, and the energy by which the perfect crystal traps a carrier, which therefore compares only roughly with the energies here.", "At the level (+4/+3) the electron is localised on a single Zr (one with 4 O neighbours). Its energy is taken from the orbital that it fills, in the distorted cell with that orbital empty, since r²SCAN would spread it out, and moves with the conduction-band bottom from r²SCAN to HSE06. The level (+3/+2) isn't given: a further electron may well be held like the one before it, but this method can't show how deeply.", "At a charge of +4, it has 4 O at 1.98 Å. At a charge of −1, with three unpaired electrons and 58% of the atoms' spin on one Zr, it has 4 O at 2.29 Å and 1 Ba at 2.78 Å. At a charge of +3 the defect has the localised electron. 64% of its orbital is on one Zr. The Zr's 4 bonds to O, of 1.98 Å, lengthen by between 0.06 and 0.12 Å. The Zr moves 0.20 Å relative to those neighbours.", "At a charge of −2 it or the atoms near it can rearrange, but the best such structure that was found misses being stable by 0.27 eV where it comes nearest: it has 4 O at 2.33 Å and 2 Ba at 2.49 to 2.60 Å.", "From its element at 0 K, whatever else that would form, it costs 0.82 eV less.", "At a charge of +3 the defect can capture a hole from the valence-band top, which frees 4.15 eV. The atoms then move, by 3.2 amu^½ Å in mass-weighted distance, and give 1.24 eV to phonons, so the emission peaks at 2.91 eV. Of that relaxation, 0.30 eV is the correction for the cell's size, mostly for the ions' polarisation beyond it. The motion and its forces are only those within the cell. By the forces that set off that motion, the phonons' mean energy is 58 meV, and so the Huang–Rhys factor is 22. That makes the band 0.63 eV wide at half its height in the cold, and 0.70 eV at 300 K. The two states' parabolas cross 1.7 eV up, which is the classical barrier to capture without light. Any error in HSE06's gap passes into these energies. Stiff modes rule the phonons' mean energy, so the Huang–Rhys factor is a lower bound. This isn't the light of a transition within Zr's own d or f shells, which wasn't calculated. The hole is taken from its band's edge, though by this method it first traps itself in this crystal, by 0.51 eV, which would lower the zero-phonon line by as much. In our tests in GaN, this method's emission peaks were 0.15 to 0.9 eV too low.", "These further numbers aren't settled. By r²SCAN's own states, at +4, +3, +2, +1, 0, −1 and −2, without the trapped one, the metastable (+3/+2) lies 0.70 eV below the conduction-band bottom, the metastable (+2/+1) lies 0.60 eV below the conduction-band bottom and (+4/−1) lies 0.27 eV below the conduction-band bottom.", "Whether a charge more negative than +2 is stable isn't known, since that turns on an energy that this method can't give.", "These numbers aren't settled, and are only for information. The charges that came out stable are +4, +3 and −1. With the Fermi level at the valence-band top, the formation energy came out at −1.67 eV or less at a charge of +2, 7.28 eV at 0, 11.60 eV at −1 and 16.56 eV at −2. A bound isn't a run's energy, but that of the next charge with a weakly bound carrier added. Counted from the valence-band top, the runs put the level (+3/−1) at 4.48 eV.", "O₂ is taken as no richer than at 1000 K and 1 bar, and all else is at 0 K. With the Fermi level less than 2.62 eV above the valence-band top its energy is below zero, so it would form until it had pushed the Fermi level back.", "Each charge's spin was chosen at a k-point that splits degenerate levels, and in PBEsol unless another came close there, so a higher one may be the true one. Only its likeliest places were calculated, so a lower one may have been missed. Only the nearest neighbours are listed, so longer bonds may be left out. HSE06 often makes so wide a gap too narrow, by a few tenths of an eV or, in the widest, by over 2 eV, so levels may lie further from one edge or both than is given, and one just inside the true gap may be missed. The edges' error also passes into the formation energies of charged states, and of those with a shallow or localised carrier."]}, "run_times": {"this_property": ["Our DFT code, r²SCAN single point, 10 runs: from 16 s (17 atoms, 49 k-points) to 3.0 min (86 atoms, 1 k-point, spin-polarised) on 4 vCPUs (Intel Xeon), summing to 18 min.", "Our DFT code, HSE06 single point with band energies (17 atoms, 25 k-points, bands at 3 k-points): 31 s on 16 vCPUs (AMD EPYC).", "Our DFT code, r²SCAN single point with band energies (17 atoms, 81 k-points, bands at 4 k-points): 5 s on 16 vCPUs (AMD EPYC).", "Our DFT code, r²SCAN single point with band energies (17 atoms, 81 k-points, bands at 15 k-points): 33 s on 4 vCPUs (Intel Xeon).", "Our DFT code, r²SCAN DFPT Γ-point phonons, permittivity and Born charges with their ground state (17 atoms, 49 k-points, further k-points of its own for the field's response): 30 s on 16 vCPUs (AMD EPYC).", "pydefect, finite-size charge corrections, 30 runs: 2 to 7 s each on 4 vCPUs, summing to 92 s.", "Its runs, timed or not, include those on the perfect crystal, and any on an element, but not those behind its hull of competing phases."]}}